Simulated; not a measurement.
{"subject": "Diffusion of one W adatom on Au(111) under 3% of biaxial tension", "series": ["Adatoms on Au(111) under 3% of biaxial tension, in which the adatom changes", "W adatoms on Au(111), under strain, in which the biaxial strain changes"], "substrate": "The cell has Au₆₄ and one adatom, in 11.95 × 11.95 Å at 60°, and is 22.6 Å high. It was cut from the fcc crystal (a = 4.101 Å in r²SCAN+rVV10), with close-packed rows along x, and its lowest 32 atoms are held. The clean slab was relaxed in each semilocal method, also from one random shake, which found nothing lower by over 0.02 eV. No other reconstruction was tried, whatever the real face does.", "method": {"r²SCAN+rVV10": "Plane-wave PAW in the DFT code, with a cutoff of 450 eV (the middle of a smooth one), 3 × 3 k-points centred on Γ, Gaussian smearing of 0.15 eV extrapolated to zero, and a dipole correction. Spin is collinear, with a free moment. Each site and saddle is converged to 0.03 eV/Å on DFT's own forces, and each saddle's DFT curvature along its path is negative or nearly zero, unless a doubt says otherwise. Forces had an SCF tolerance of 1e-6 eV an atom, which is looser than the default. Each energy had the default, and the program's search for lower electronic states.", "PBEsol": "Converged in the same way at its own lattice constant (-0.4%), with a cutoff of 420 eV. Its points began at r²SCAN+rVV10's, and it had no search of its own for other sites or paths.", "RPBE": "Converged in the same way at its own lattice constant (+2.4%), with a cutoff of 420 eV. r²SCAN+rVV10's points didn't give its barriers, so it had a search of its own, from those paths.", "search": "The learned potential PET-MAD-S v1.6.0 and then PET-OMat-S v1.0.0, corrected to this case's 23 r²SCAN+rVV10 points, proposed the structures. From 6 unlike places it found 2 sites and traced 2 paths between sites, and 4 exchanges with one surface atom, of which DFT followed the lowest if it came within about 0.6 eV of the hops. Every energy here is DFT's, but which sites a saddle joins, and the stability of each point in other directions, rest on that corrected potential.", "left_out": "The energies have no zero-point or thermal part, and no spin–orbit coupling. The cell is neutral, and the surface has no defects but those named."}, "known_errors": ["No measurement on a strained, capped, alloyed or partly covered metal was compared. Against 87 measured barriers on flat faces, mostly of metals, r²SCAN+rVV10's median error is 26% (0.08 eV), more often too high than too low, which misses our mark of 20%. Between cases that share an adatom or a substrate and differ by over 0.1 eV, it has the right order in 169 of 186 pairs, with a mean error of 47% of the mean difference. The measurements have errors too, and those of different laboratories sometimes differ severalfold. On the 67 that all three have, the median errors are 25% in r²SCAN+rVV10, 26% in PBEsol and 19% in RPBE.", "Against 26 measured adsorption energies of metal atoms, nearly all on metals, r²SCAN+rVV10's median error is 26% (0.53 eV; always guessing the measured median gives 15%), and it binds too strongly in 21. That misses our mark of 10%.", "A harder search from other starts, begun on another potential, was made for 24 random cases of this sort. It changed none of 31 barriers by over 0.03 eV, and 2 more had a value in only one of the searches. Rearranged structures are only met by chance, and it met one over 0.1 eV below the usual search's lowest in 1 of those cases. In one its lowest site was 1.6 eV (20%) higher.", "In 15 random cases on flat metals, two more layers with a finer k-mesh and more vacuum changed barriers by a mean of 0.01 eV (2% of their mean size) and at most 0.03 eV, and adsorption energies by a mean of 0.04 eV (1% or less of their mean size) and at most 0.14 eV. In 1 case the larger cell gave no barrier. In one more the two cells' lowest sites were unlike structures, 2.8 eV apart.", "In 11 random cases on flat metals, a wider cell changed barriers by a mean of 0.01 eV (3% of their mean size) and at most 0.07 eV, and adsorption energies by a mean of 0.04 eV (1% of their mean size) and at most 0.11 eV. In one more the two cells' lowest sites were unlike structures, 1.1 eV apart."], "meanings": "An adsorption energy is from the clean slab and the free atom, and is negative where the atom binds. A barrier for hopping is the highest saddle on the lowest route that was found from the adatom's lowest site to a copy of it, less that site's energy. A structure counts as rearranged, and not as a site, if an atom of the slab has left its place, or if the adatom lies over 2 Å below where it would touch the slab from above (by covalent radii). In an exchange the adatom takes a surface atom's place, and that atom becomes the adatom. Its barrier also counts from the lowest site.", "doubts": ["Some of these results are doubtful; see the notes after them."], "energies_eV": {"barrier for hopping, in the easiest direction": {"r²SCAN+rVV10": 0.231, "PBEsol": 0.31, "RPBE": 0.184}, "barrier for exchange with a surface atom": {"r²SCAN+rVV10": 0.071, "PBEsol": 0.034, "RPBE": 0.004}, "adsorption energy": {"r²SCAN+rVV10": -3.523, "PBEsol": -4.117, "RPBE": -3.033}, "energy after an exchange, from the adatom's lowest site": {"r²SCAN+rVV10": -1.635}, "adsorption energy in the rearranged structure": {"r²SCAN+rVV10": -5.158}}, "agreement_between_methods": ["The barrier for hopping spans 0.126 eV among these 3 methods, or 52% of their mean size.", "The adsorption energy spans 1.084 eV among these 3 methods, or 30% of their mean size.", "Of the easiest hop and exchange, exchange is lower in r²SCAN+rVV10, PBEsol and RPBE.", "They agree on the sign of each energy that more than one of them gives."], "rates_per_second": {"about": "At 25, 100, 250 and 400 °C, for crossing one copy of that saddle from the site that its barrier counts from, by transition-state theory with no tunnelling or recrossing. Every method takes r²SCAN+rVV10's prefactors, which treat the adatom alone, on a held slab, as a quantum harmonic oscillator. The prefactors haven't been checked against measurements, and an error of 0.1 eV in a barrier changes a rate 49-fold at 25 °C and 5.6-fold at 400 °C.", "hopping, in the easiest direction": {"prefactor": "3.2e12, 3.2e12, 3.2e12, 3.2e12 (from vibrations of 2.6, 3.7 and 3.7 THz at the site, and 3.1 and 3.5 THz across the saddle)", "r²SCAN+rVV10": "4.0e8, 2.4e9, 1.9e10, 5.9e10", "PBEsol": "1.8e7, 2.1e8, 3.3e9, 1.5e10", "RPBE": "2.5e9, 1.0e10, 5.4e10, 1.3e11", "fastest_over_slowest": "1.3e2, 50, 16, 8.8"}, "exchange with a surface atom": {"prefactor": "3.2e12, 3.2e12, 3.2e12, 3.2e12 (assumed to be that for hopping in the easiest direction, so these rates may be tenfold off or more)", "note": "The barrier is under 3 kT from 25 °C in r²SCAN+rVV10, PBEsol and RPBE. The motion is then no longer by separate hops, and the rate is only a scale.", "r²SCAN+rVV10": "2.0e11, 3.5e11, 6.6e11, 9.3e11", "PBEsol": "8.5e11, 1.1e12, 1.5e12, 1.8e12", "RPBE": "2.7e12, 2.8e12, 2.9e12, 3.0e12", "fastest_over_slowest": "14, 8, 4.4, 3.2"}}, "routes_in_r²SCAN+rVV10": {"barrier for hopping, in the easiest direction": "Routes of this height span the whole plane. On the corrected potential one of them has 2 moves, of 1.7 and 1.7 Å, and advances by (-1.5, -2.6) Å.", "barrier for exchange with a surface atom": "On the corrected potential the Au atom that is pushed out ends 2.7 Å from where the adatom was."}, "sites_and_saddles_in_r²SCAN+rVV10": {"lowest site": {"place": "an hcp hollow (above an atom of the second layer)", "nearest_neighbours_A": "3 Au at 2.51", "height_over_the_clean_slab's_outermost_atom_A": 1.26, "most_displaced_atom_of_the_slab": "Au, by 0.52 Å", "adatom's_Bader_charge_e": 0.89, "adatom's_Hirshfeld_moment_muB": 2.88, "cell's_moment_muB": 3.98, "change_in_the_work_function_eV": -0.08, "atoms_around_the_adatom_A": "W 0.00 0.00 0.00; Au 1.93 1.11 -1.16; Au -1.93 1.11 -1.16; Au 0.00 -2.23 -1.16; Au 0.00 0.00 -3.33; Au 0.00 3.40 -1.23; Au 2.94 -1.70 -1.23; Au -2.95 -1.70 -1.23"}, "saddle of the hop": {"energy_over_the_lowest_site_eV": 0.231, "place": "a bridge", "nearest_neighbours_A": "2 Au at 2.55, 1 Au at 2.82, 1 Au at 2.87", "height_over_the_clean_slab's_outermost_atom_A": 1.68, "most_displaced_atom_of_the_slab": "Au, by 0.44 Å", "adatom's_Bader_charge_e": 0.75, "adatom's_Hirshfeld_moment_muB": 3.32, "cell's_moment_muB": 4.3, "change_in_the_work_function_eV": -0.3, "adatom's_rough_share_of_the_motion_along_the_path": 0.52, "atoms_around_the_adatom_A": "W 0.00 0.00 0.00; Au 1.93 -0.05 -1.66; Au -1.93 -0.04 -1.66; Au 0.00 2.39 -1.51; Au 0.00 -2.44 -1.50; Au 0.00 -0.87 -3.90"}, "saddle of the exchange": {"energy_over_the_lowest_site_eV": 0.071, "nearest_neighbours_A": "1 Au at 2.50, 2 Au at 2.52", "height_over_the_clean_slab's_outermost_atom_A": 0.94, "most_displaced_atom_of_the_slab": "Au, by 0.78 Å", "adatom's_Bader_charge_e": 0.97, "adatom's_Hirshfeld_moment_muB": 2.66, "cell's_moment_muB": 3.62, "change_in_the_work_function_eV": 0.01, "adatom's_rough_share_of_the_motion_along_the_path": 0.14, "atoms_around_the_adatom_A": "W 0.00 0.00 0.00; Au 1.99 1.26 -0.83; Au -0.15 -2.37 -0.83; Au -2.13 1.05 -0.85; Au -0.14 -0.02 -3.00; Au 2.60 -1.55 -0.83; Au -0.25 3.12 -0.79; Au -2.95 -1.71 -0.87"}, "end of the exchange": {"energy_over_the_lowest_site_eV": -1.635, "nearest_neighbours_A": "1 Au at 2.54, 2 Au at 2.73, 2 Au at 2.77, 1 Au at 2.78, 2 Au at 2.86", "height_over_the_clean_slab's_outermost_atom_A": -0.11, "most_displaced_atom_of_the_slab": "Au, by 2.34 Å, with its neighbours 1 W at 2.54, 2 Au at 2.74 Å", "place": "in the place of the atom that it pushed out", "adatom's_Bader_charge_e": 1.21, "adatom's_Hirshfeld_moment_muB": 1.49, "cell's_moment_muB": 2.13, "change_in_the_work_function_eV": -0.1, "atoms_around_the_adatom_A": "W 0.00 0.00 0.00; Au 1.39 -0.82 1.96; Au 0.16 1.63 -2.19; Au -1.33 -0.96 -2.18; Au -1.32 2.43 0.18; Au -2.77 -0.08 0.18; Au 1.62 -0.94 -2.05; Au -1.26 -2.56 0.17; Au 1.58 2.37 0.17; Au 3.28 0.00 0.14; Au 1.65 -2.85 0.14; Au -2.83 1.63 -2.17; Au 3.16 1.64 -2.16; Au 0.16 -3.56 -2.16"}, "other site 1": {"energy_over_the_lowest_site_eV": 0.045, "place": "an fcc hollow (above no atom of the second layer)", "nearest_neighbours_A": "3 Au at 2.54", "height_over_the_clean_slab's_outermost_atom_A": 1.51, "most_displaced_atom_of_the_slab": "Au, by 0.45 Å", "adatom's_Bader_charge_e": 0.86, "adatom's_Hirshfeld_moment_muB": 2.98, "cell's_moment_muB": 3.82, "change_in_the_work_function_eV": -0.21, "atoms_around_the_adatom_A": "W 0.00 0.00 0.00; Au 1.86 -1.07 -1.36; Au 0.00 2.15 -1.36; Au -1.86 -1.07 -1.36; Au 2.94 1.70 -1.48; Au -2.94 1.70 -1.48; Au 0.00 -3.40 -1.48; Au 1.44 0.83 -3.72; Au 0.00 -1.66 -3.72; Au -1.44 0.83 -3.72"}}, "in_the_other_searches": {"RPBE": {"lowest site": {"place": "an fcc hollow (above no atom of the second layer)", "nearest_neighbours_A": "3 Au at 2.55", "size_of_the_adatom's_moment_muB": 2.71}, "saddle of the easiest hop": {"place": "a bridge", "nearest_neighbours_A": "2 Au at 2.57, 1 Au at 2.78, 1 Au at 2.80", "size_of_the_adatom's_moment_muB": 2.93}}}, "clean_surface": {"work_function_eV": {"r²SCAN+rVV10": 5.1, "PBEsol": 5.15, "RPBE": 4.85}, "top_layer's_d_band_centre_from_the_Fermi_level_eV": {"r²SCAN+rVV10": {"Au": -3.59}}}, "free_atom": {"moment_muB": {"r²SCAN+rVV10": 6.0, "PBEsol": 6.0, "RPBE": 6.0}, "note": "Each is that method's lowest state, while the real atom has 4 unpaired electrons (by ASE's table)."}, "notes_on_the_results": {"doubts": ["RPBE converged on a lower minimum than the one given, which the search's last paths don't include, so it may have missed a lower site.", "The search met a structure in which the atom has gone beneath the surface, or displaced or reacted with its atoms, and which is 1.64 eV lower in r²SCAN+rVV10 and 1.97 eV lower in RPBE. So any barriers are those of a metastable adatom. In r²SCAN+rVV10 that structure is the exchange's end."]}, "run_times": ["r²SCAN+rVV10 relaxation of a bulk metal in the DFT code (1 atoms): 8 s on 8 vCPUs (AMD EPYC).", "r²SCAN+rVV10 relaxation of a clean slab (64 atoms): 360 s on 16 vCPUs (AMD EPYC).", "search for sites and paths on the learned potential PET-MAD-S v1.6.0 (65 atoms): 116 s on 8 vCPUs (Intel Xeon).", "r²SCAN+rVV10 single points that steer the search in the DFT code, 8 runs (65 atoms): 11 to 17 s each on one H100.", "search for sites and paths on the learned potential PET-OMat-S v1.0.0, corrected to the DFT points so far, 8 runs (65 atoms): 121 to 331 s each on 8 vCPUs (AMD EPYC, Intel Xeon).", "r²SCAN+rVV10 points that settle a minimum, and its search for lower states, in the DFT code, 4 runs (65 atoms): 29 to 43 s each on one H100.", "r²SCAN+rVV10 points that settle a saddle, and its search for lower states, in the DFT code, 2 runs (65 atoms): 49 to 51 s each on one H100.", "r²SCAN+rVV10 single point of a clean slab, with the search for lower states, in the DFT code (64 atoms): 600 s on 16 vCPUs (Intel Xeon 6975P-C).", "r²SCAN+rVV10 states of a free atom in the DFT code (1 atoms): 31 s on 8 vCPUs (AMD EPYC).", "r²SCAN+rVV10 single points for the adatom's vibrations in the DFT code, 2 runs (65 atoms): 34 to 37 s each on one H100.", "PBEsol relaxation of a bulk metal in the DFT code (1 atoms): 7 s on 8 vCPUs (AMD EPYC).", "PBEsol relaxation of a clean slab, 2 runs (64 atoms): 19 to 255 s each on 16 vCPUs (AMD EPYC).", "PBEsol single point of a clean slab, with the search for lower states, in the DFT code (64 atoms): 622 s on 16 vCPUs (Intel Xeon).", "PBEsol states of a free atom in the DFT code (1 atoms): 13 s on 8 vCPUs (AMD EPYC).", "PBEsol points that settle a minimum, and its search for lower states, in the DFT code, 2 runs (65 atoms): 28 to 41 s each on one H100.", "PBEsol points that settle a saddle, and its search for lower states, in the DFT code, 2 runs (65 atoms): 43 to 84 s each on one H100.", "RPBE relaxation of a bulk metal in the DFT code (1 atoms): 7 s on 8 vCPUs (AMD EPYC).", "RPBE relaxation of a clean slab, 2 runs (64 atoms): 25 to 444 s each on 16 vCPUs (AMD EPYC, Intel Xeon).", "RPBE single point of a clean slab, with the search for lower states, in the DFT code (64 atoms): 649 s on 16 vCPUs (Intel Xeon).", "RPBE states of a free atom in the DFT code (1 atoms): 13 s on 8 vCPUs (AMD EPYC).", "RPBE points that settle a minimum, and its search for lower states, in the DFT code, 4 runs (65 atoms): 35 to 72 s each on one H100.", "RPBE points that settle a saddle, and its search for lower states, in the DFT code, 3 runs (65 atoms): 34 to 64 s each on one H100.", "RPBE single points that steer the search in the DFT code, 2 runs (65 atoms): 15 to 23 s each on one H100."]}